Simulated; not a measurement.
{"formula": "Sc4Sb2N", "space_group": "I4/mmm", "property": "optical response and colour of a metal", "method": {"name": "r²SCAN", "program": "dft", "known_error": "In our tests on 21 metals, its reflectance near 633 nm missed the measured one by 4 percentage points in the median, but by 19 to 28 in copper, TiN and AuAl₂, and in an earlier test by 38 in VN."}, "notes": ["The spectrum is that of independent particles, without local fields or spin–orbit coupling. The free electrons' damping isn't calculated, but taken as 0.1 eV. The transitions between bands are smeared by 0.1 eV, and their lifetimes, which would smooth peaks and dips, are left out.", "A reflectance is a flat surface's at normal incidence, and the colour is that of its mirror reflection in daylight. They and ε are means over polarisations. The film is free-standing and has that mean ε, and the sunlight is AM1.5G. The sphere is far smaller than the wavelength, and a value for a range is a mean over photon energy. The dip is the lowest clear local minimum from 390 to 750 nm, and its place is only rough.", "These are the figures of the magnetic order that is given, and can change much with that order. The plasma energy and colour can be far off if the moments are false.", "The lowest plasmon is taken as the first energy at which ε₁ rises through zero with an ε₂ under 2, or under 5 if that zero is sharp. The strongest peak of energy loss can lie far higher. Over 8 eV ε₁ often grazes zero, so the plasmon can be many eV wide, and another zero could have counted. Its energy hasn't been tested against measurement."], "caution": "The crystal's structure or ground state is in some doubt; see the notes after the results.", "values": {"unscreened_plasma_energy_of_free_electrons_eV": 3.09, "least_unscreened_plasma_energy_over_polarisations_eV": 2.54, "polarisation_of_plasmon_and_onset": "across c", "lowest_plasmon_eV": 15.51, "interband_onset_eV": null, "reflectance_percent": {"450 nm": 33, "550 nm": 30, "633 nm": 29, "650 nm": 29}, "permittivity_at_633_nm": {"ε1": 3.5, "ε2": 6.5}, "dip_in_reflectance": {"wavelength_nm": 580, "reflectance_percent": 28}, "interband_ε2": {"0.5 eV": 52, "0.75 eV": 32, "1 eV": 24, "1.25 eV": 15, "1.5 eV": 7.3, "2 eV": 6.4, "3 eV": 10, "5 eV": 9.1}, "colour_CIELAB": {"L*": 62, "a*": -1, "b*": -4, "C*": 4}, "sunlight_absorbed_by_an_opaque_piece_percent": 54, "daylight_through_a_10_nm_film_percent": 50, "width_of_hyperbolic_range_eV": 0.0, "absorption_of_a_small_sphere_in_water_um2_per_um3": {"400 to 700 nm": 15, "700 to 1350 nm": 12}, "mean_interband_ε2_from_800_to_2500_nm": 25}, "structure": {"cell": {"a": 4.334, "c": 14.985}, "sites": [["Sc", "4c", 0, 0.5, 0], ["Sc", "4e", 0, 0, 0.157], ["Sb", "4e", 0, 0, 0.3546], ["N", "2a", 0, 0, 0]], "relaxed_in": "r²SCAN", "starting_structure": "a calculated one from the Alexandria database"}, "ground_state": {"method": "r²SCAN", "program": "dft", "energy_above_hull_meV_per_atom": 55, "magnetic_order": "ferromagnetic", "kind_of_order_is_decided_in_this_method": false}, "notes_on_the_results": {"notes": ["The free electrons' plasma energy is 3.09 eV (3.3 across c and 2.5 along c). The plasmon is given for light polarised across c, where the crystal conducts best. That polarisation's ε₁ first rises through zero at 1.75 eV, but with an ε₂ of 5.2 that is too damped to count as a plasmon. The lowest zero that is sharp, or has little loss, is the plasmon at 15.51 eV.", "Up to 8 eV, the mean ε₂ of the transitions between bands has a local peak of 12 at 4.3 eV. For light polarised across c, the ε₂ of the transitions between bands is already over 1 at 0.3 eV, the lowest energy that is looked at, so no onset is given. A clear window, in which it stays under 1 just above the plasmon, is looked for only where the plasmon lies under 5 eV.", "At 633 nm, depending on the polarisation, it reflects 27% across c and 31% along c, a contrast of 4 points.", "Between 0.5 and 5 eV, a small sphere of it in water absorbs with its most prominent peak at 1.62 eV, where its cross-section for each volume is 26 μm² per μm³ and ε is −3.0 + 5.2i for the polarisation that absorbs most. By 5 eV that cross-section has risen further, to 48. The sphere's plasmon needs ε₁ near −3.5 and a small ε₂.", "From 4.76 eV to 6.06 eV, ε₁ is negative for one polarisation and positive for another, and that is the widest of several such stretches. But to count as hyperbolic it has to be larger in size than ε₂ in both, and no such range is 0.05 eV wide. Within that stretch it comes nearest at 5.72 eV, where ε is −1.5 + 7.8i across c and 2.3 + 11i along c.", "The remaining notes are on the crystal's structure and ground state.", "The magnetic order is undecided, since the lowest states are too close to rank with confidence. DFT often gives a metal weak moments that the real one lacks, so this one's may not be real."]}, "run_times": {"this_property": ["r²SCAN single point with independent-particle optics (7 atoms, 800 k-points, 400-point k-mesh for the optics, 105 bands, k·p interpolation between the k-points, spin-polarised): 94 s on 4 vCPUs (AMD EPYC)."]}}